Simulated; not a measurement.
{"formula": "Mg4NiAg3", "space_group": "P4/mmm", "property": "orbital make-up of the electronic states", "method": {"name": "r²SCAN, with Löwdin's projections of the states", "program": "our DFT code", "known_error": "In our tests on 61 crystals, our DFT code and VASP agreed within 0.05 eV on a centre and 1 point on a share nine times in ten, but another choice of orbitals often changes a share by 10 to 60% of itself, and typically moves a centre by 0.1 eV, or by 0.3 for an early metal's d and 0.7 for a metal's p."}, "notes": ["Our DFT code projects the states on free atoms' orbitals, made orthogonal by Löwdin's method, and our own script averages over energy, so counts and shares are approximate.", "A shell's centre is the mean energy of the middle 80% of its filled states, over all its element's atoms, and its marks are the means around their 10% and 90% points. Its count includes its share of the bonds, so a formally empty shell has one too.", "Energies are from the Fermi level, and states are counted down to −12 eV. A shell may have gaps between its marks, so its centre is a mean and needn't be a level. Weight in a distant band can pull a mark far out, and the centre too.", "Densities of states are of both spins, and are converged to about 5%, except beside narrow peaks and in dips. Those at the Fermi level are averaged over about 0.1 eV, so beside a steep edge they take in its tail."], "caution": "Some of these results are doubtful; see the notes after them.", "structure": {"cell": {"a": 3.186, "c": 13.348}, "sites": [["Mg", "2g", 0, 0, 0.1072], ["Mg", "2g", 0, 0, 0.3688], ["Ni", "1c", 0.5, 0.5, 0], ["Ag", "1d", 0.5, 0.5, 0.5], ["Ag", "2h", 0.5, 0.5, 0.2364]], "relaxed_in": "r²SCAN", "starting_structure": "a calculated one from the Alexandria database"}, "values": {"filled_shells": {"Ni 3d": {"electrons_per_atom": 9.1, "centre_eV": -1.46, "lower_mark_eV": -2.3, "upper_mark_eV": -0.8}, "Ag 4d": {"electrons_per_atom": 9.9, "centre_eV": -5.43, "lower_mark_eV": -6.1, "upper_mark_eV": -4.7}}, "states_at_the_fermi_level_per_eV_per_atom": 0.35, "mean_states_per_eV_per_atom_in_ranges_from_the_fermi_level": {"−1.5 to 0 eV": 0.71, "−0.3 to 0 eV": 0.4, "0 to 0.3 eV": 0.34, "0 to 1.5 eV": 0.28}, "shares_at_the_fermi_level_percent": {"Ni 3d": 25, "Ag 4d": 3, "the rest": 72}, "states_at_the_fermi_level_per_eV_per_atom_of_its_element": {"Ni 3d": 0.71, "Ag 4d": 0.027}}, "ground_state": {"method": "r²SCAN", "program": "our DFT code", "energy_above_hull_meV_per_atom": 29, "magnetic_order": "none"}, "notes_on_the_results": {"notes": ["Within 1.5 eV of the Fermi level the density of states, per eV and atom and averaged over about 0.1 eV, is highest (1.60) at −1.20 eV. It stays above half of that from −1.93 to −1.02 eV, which reaches beyond those 1.5 eV. Within 1.5 eV of the Fermi level it is lowest (0.24) at +1.15 eV.", "The rest of the states lies in shells that aren't named, such as most elements' outer s, or in no orbital, as between the atoms. At the Fermi level it is so large that the named shells are a poor description. Most metals' empty p shells aren't projected on, so their neighbours' counts and shares take in part of that weight."]}, "run_times": {"this_property": ["Our DFT code, r²SCAN single point with density of states (8 atoms, 363 k-points, 2,205-point k-mesh for the density of states): 12 s on 16 vCPUs (AMD EPYC)."]}}